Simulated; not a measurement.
{"series": "A free film of a compound in the phase polar orthorhombic (Pca2₁) with (101) faces, 12 layers of cations thick, at its crystal's own lattice, with 1 × (OH⁻ added on the polarisation's positive face and H⁺ added on its negative one) in the cell", "what_changes": "the compound", "about": "These values are gathered from the members' own records, and the series may have further members that aren't given here. A pair of members is compared in the methods that have both. The methods disagree on it if two put it in opposite orders, each by more than any stated margin, and it's otherwise too close to tell if one is within that margin. Signs are counted likewise. A percentage is null where the mean size is within the margin. Agreement between methods doesn't show that they're right.", "quantities": [{"quantity": "the mean surface energy of its two faces, against free H2O at 0 K, in J/m²", "methods_and_checks": ["Single points, in VASP unless another code is named, on r²SCAN+rVV10 structures that the learned potential PET-MAD searched, at 0 K with static nuclei. One-shot HSE06 is HSE06's energy and levels on r²SCAN+rVV10's orbitals, without self-consistency. It hasn't been checked against measurements. A search with twice the effort, from another seed, found a lower form, by over 0.02 J/m², in 3 of 34 films with an ending or moved ions that keep their phase. The largest gain was 0.09 J/m², or 8% of their mean surface energy. The records give the forms so found, but a film with no such start may have missed as much."], "members": [{"member": "HfO2", "note": "The bare film that its change counts from is only metastable, 0.42 J/m² over one that has left the phase, in r²SCAN+rVV10.", "r²SCAN+rVV10": 1.553, "r²SCAN": 1.337, "PBEsol": 1.249, "LDA": 1.41, "one-shot HSE06": 1.255}, {"member": "ZrO2", "r²SCAN+rVV10": 1.399, "r²SCAN": 1.202, "PBEsol": 1.144, "LDA": 1.306, "one-shot HSE06": 1.158}, {"member": "Hf0.5Zr0.5O2", "note": "The bare film that its change counts from is only metastable, 0.32 J/m² over one that has left the phase, in r²SCAN+rVV10.", "r²SCAN+rVV10": 1.468, "r²SCAN": 1.262, "PBEsol": 1.194, "LDA": 1.359, "one-shot HSE06": 1.203}], "agreement": {"margin": 0.02, "all methods": {"on_each_member's_sign": {"agree": 3, "disagree": 0}, "on_each_pair's_order": {"agree": 3, "disagree": 0}}, "r²SCAN against r²SCAN+rVV10": {"on_each_member's_sign": {"agree": 3, "disagree": 0}, "on_each_pair's_order": {"agree": 3, "disagree": 0}, "mean_difference": -0.206, "mean_absolute_difference_as_percent_of_the_mean_size": 14.0, "mean_absolute_difference_in_changes_between_members_as_percent_of_their_mean_size": 12.3}, "PBEsol against r²SCAN+rVV10": {"on_each_member's_sign": {"agree": 3, "disagree": 0}, "on_each_pair's_order": {"agree": 3, "disagree": 0}, "mean_difference": -0.278, "mean_absolute_difference_as_percent_of_the_mean_size": 18.8, "mean_absolute_difference_in_changes_between_members_as_percent_of_their_mean_size": 31.8}, "LDA against r²SCAN+rVV10": {"on_each_member's_sign": {"agree": 3, "disagree": 0}, "on_each_pair's_order": {"agree": 3, "disagree": 0}, "mean_difference": -0.115, "mean_absolute_difference_as_percent_of_the_mean_size": 7.8, "mean_absolute_difference_in_changes_between_members_as_percent_of_their_mean_size": 32.5}, "one-shot HSE06 against r²SCAN+rVV10": {"on_each_member's_sign": {"agree": 3, "disagree": 0}, "on_each_pair's_order": {"agree": 3, "disagree": 0}, "mean_difference": -0.268, "mean_absolute_difference_as_percent_of_the_mean_size": 18.2, "mean_absolute_difference_in_changes_between_members_as_percent_of_their_mean_size": 37.0}}}, {"quantity": "the film's energy over the compound's usual crystal, against free H2O at 0 K, in meV per cation", "methods_and_checks": ["Single points, in VASP unless another code is named, on r²SCAN+rVV10 structures that the learned potential PET-MAD searched, at 0 K with static nuclei. One-shot HSE06 is HSE06's energy and levels on r²SCAN+rVV10's orbitals, without self-consistency. It hasn't been checked against measurements. A search with twice the effort, from another seed, found a lower form, by over 0.02 J/m², in 3 of 34 films with an ending or moved ions that keep their phase. The largest gain was 0.09 J/m², or 8% of their mean surface energy. The records give the forms so found, but a film with no such start may have missed as much."], "members": [{"member": "HfO2", "note": "The bare film that its change counts from is only metastable, 0.42 J/m² over one that has left the phase, in r²SCAN+rVV10.", "r²SCAN+rVV10": 338.8, "r²SCAN": 314.7, "PBEsol": 296.5, "LDA": 315.5, "one-shot HSE06": 309.5}, {"member": "ZrO2", "r²SCAN+rVV10": 304.6, "r²SCAN": 281.8, "PBEsol": 272.9, "LDA": 292.0, "one-shot HSE06": 285.7}, {"member": "Hf0.5Zr0.5O2", "note": "The bare film that its change counts from is only metastable, 0.32 J/m² over one that has left the phase, in r²SCAN+rVV10.", "r²SCAN+rVV10": 319.8, "r²SCAN": 296.2, "PBEsol": 283.8, "LDA": 303.4, "one-shot HSE06": 296.5}], "agreement": {"margin": 3.0, "all methods": {"on_each_member's_sign": {"agree": 3, "disagree": 0}, "on_each_pair's_order": {"agree": 3, "disagree": 0}}, "r²SCAN against r²SCAN+rVV10": {"on_each_member's_sign": {"agree": 3, "disagree": 0}, "on_each_pair's_order": {"agree": 3, "disagree": 0}, "mean_difference": -23.5, "mean_absolute_difference_as_percent_of_the_mean_size": 7.3, "mean_absolute_difference_in_changes_between_members_as_percent_of_their_mean_size": 3.8}, "PBEsol against r²SCAN+rVV10": {"on_each_member's_sign": {"agree": 3, "disagree": 0}, "on_each_pair's_order": {"agree": 3, "disagree": 0}, "mean_difference": -36.7, "mean_absolute_difference_as_percent_of_the_mean_size": 11.4, "mean_absolute_difference_in_changes_between_members_as_percent_of_their_mean_size": 31.0}, "LDA against r²SCAN+rVV10": {"on_each_member's_sign": {"agree": 3, "disagree": 0}, "on_each_pair's_order": {"agree": 3, "disagree": 0}, "mean_difference": -17.4, "mean_absolute_difference_as_percent_of_the_mean_size": 5.4, "mean_absolute_difference_in_changes_between_members_as_percent_of_their_mean_size": 31.3}, "one-shot HSE06 against r²SCAN+rVV10": {"on_each_member's_sign": {"agree": 3, "disagree": 0}, "on_each_pair's_order": {"agree": 3, "disagree": 0}, "mean_difference": -23.8, "mean_absolute_difference_as_percent_of_the_mean_size": 7.4, "mean_absolute_difference_in_changes_between_members_as_percent_of_their_mean_size": 30.4}}}, {"quantity": "the film's gap, in eV", "methods_and_checks": ["Single points, in VASP unless another code is named, on r²SCAN+rVV10 structures that the learned potential PET-MAD searched, at 0 K with static nuclei. One-shot HSE06 is HSE06's energy and levels on r²SCAN+rVV10's orbitals, without self-consistency. The crystals' ionisation energies in HSE06, one-shot or self-consistent, against 9 from photoemission on oxides and GaN: 7% off on average (our mark is 10%), and 3 are too large in size; the changes between them are 71% off (mark 50%), and 24 of 27 go the right way. This missed our marks. A search with twice the effort, from another seed, found a lower form, by over 0.02 J/m², in 3 of 34 films with an ending or moved ions that keep their phase. The largest gain was 0.09 J/m², or 8% of their mean surface energy. The records give the forms so found, but a film with no such start may have missed as much. With hydrogen on the faces, the levels depend on which of several nearly tied arrangements is lowest. In 33 of our first 94 watered films with several forms, those within 0.1 eV of each other differed by over 0.5 eV in the vacuum's step, and by up to 1.9 eV, or 30% of an ionisation energy. One-shot gaps are wider than self-consistent ones by 10% in TiO2, 32% in CeO2, and within 5% of them in our other compounds that had both."], "members": [{"member": "HfO2", "note": "The bare film that its change counts from is only metastable, 0.42 J/m² over one that has left the phase, in r²SCAN+rVV10.", "r²SCAN+rVV10": 4.27, "one-shot HSE06": 5.27}, {"member": "ZrO2", "r²SCAN+rVV10": 4.0, "one-shot HSE06": 5.17}, {"member": "Hf0.5Zr0.5O2", "note": "The bare film that its change counts from is only metastable, 0.32 J/m² over one that has left the phase, in r²SCAN+rVV10.", "r²SCAN+rVV10": 4.11, "one-shot HSE06": 5.25}], "agreement": {"margin": 0.05, "one-shot HSE06 against r²SCAN+rVV10": {"on_each_member's_sign": {"agree": 3, "disagree": 0}, "on_each_pair's_order": {"agree": 2, "disagree": 0, "too_close_to_tell": 1}, "mean_difference": 1.1, "mean_absolute_difference_as_percent_of_the_mean_size": 26.7, "mean_absolute_difference_in_changes_between_members_as_percent_of_their_mean_size": 63.0}}}, {"quantity": "the crystal's ionisation energy through the film's faces, as their mean, in eV", "methods_and_checks": ["Single points, in VASP unless another code is named, on r²SCAN+rVV10 structures that the learned potential PET-MAD searched, at 0 K with static nuclei. One-shot HSE06 is HSE06's energy and levels on r²SCAN+rVV10's orbitals, without self-consistency. The crystals' ionisation energies in HSE06, one-shot or self-consistent, against 9 from photoemission on oxides and GaN: 7% off on average (our mark is 10%), and 3 are too large in size; the changes between them are 71% off (mark 50%), and 24 of 27 go the right way. This missed our marks. A search with twice the effort, from another seed, found a lower form, by over 0.02 J/m², in 3 of 34 films with an ending or moved ions that keep their phase. The largest gain was 0.09 J/m², or 8% of their mean surface energy. The records give the forms so found, but a film with no such start may have missed as much. With hydrogen on the faces, the levels depend on which of several nearly tied arrangements is lowest. In 33 of our first 94 watered films with several forms, those within 0.1 eV of each other differed by over 0.5 eV in the vacuum's step, and by up to 1.9 eV, or 30% of an ionisation energy. One-shot gaps are wider than self-consistent ones by 10% in TiO2, 32% in CeO2, and within 5% of them in our other compounds that had both."], "members": [{"member": "HfO2", "note": "The bare film that its change counts from is only metastable, 0.42 J/m² over one that has left the phase, in r²SCAN+rVV10.", "r²SCAN+rVV10": 6.18, "one-shot HSE06": 6.93}, {"member": "ZrO2", "r²SCAN+rVV10": 6.12, "one-shot HSE06": 6.87}, {"member": "Hf0.5Zr0.5O2", "note": "The bare film that its change counts from is only metastable, 0.32 J/m² over one that has left the phase, in r²SCAN+rVV10.", "r²SCAN+rVV10": 6.12, "one-shot HSE06": 6.87}], "agreement": {"margin": 0.05, "one-shot HSE06 against r²SCAN+rVV10": {"on_each_member's_sign": {"agree": 3, "disagree": 0}, "on_each_pair's_order": {"agree": 2, "disagree": 0, "too_close_to_tell": 1}, "mean_difference": 0.75, "mean_absolute_difference_as_percent_of_the_mean_size": 12.2, "mean_absolute_difference_in_changes_between_members_as_percent_of_their_mean_size": null}}}, {"quantity": "the energy of the change from the bare film, against free H2O at 0 K, in eV for each pair of charges", "methods_and_checks": ["Single points, in VASP unless another code is named, on r²SCAN+rVV10 structures that the learned potential PET-MAD searched, at 0 K with static nuclei. One-shot HSE06 is HSE06's energy and levels on r²SCAN+rVV10's orbitals, without self-consistency. It hasn't been checked against measurements. A search with twice the effort, from another seed, found a lower form, by over 0.02 J/m², in 3 of 34 films with an ending or moved ions that keep their phase. The largest gain was 0.09 J/m², or 8% of their mean surface energy. The records give the forms so found, but a film with no such start may have missed as much."], "members": [{"member": "HfO2", "note": "The bare film that its change counts from is only metastable, 0.42 J/m² over one that has left the phase, in r²SCAN+rVV10.", "r²SCAN+rVV10": -4.387, "r²SCAN": -4.071, "PBEsol": -3.91, "LDA": -4.325, "one-shot HSE06": -3.622}, {"member": "Hf0.5Zr0.5O2", "note": "The bare film that its change counts from is only metastable, 0.32 J/m² over one that has left the phase, in r²SCAN+rVV10.", "r²SCAN+rVV10": -3.942, "r²SCAN": -3.662, "PBEsol": -3.454, "LDA": -3.769, "one-shot HSE06": -3.205}], "agreement": {"margin": 0.03, "all methods": {"on_each_member's_sign": {"agree": 2, "disagree": 0}, "on_each_pair's_order": {"agree": 1, "disagree": 0}}, "r²SCAN against r²SCAN+rVV10": {"on_each_member's_sign": {"agree": 2, "disagree": 0}, "on_each_pair's_order": {"agree": 1, "disagree": 0}, "mean_difference": 0.298, "mean_absolute_difference_as_percent_of_the_mean_size": 7.2, "mean_absolute_difference_in_changes_between_members_as_percent_of_their_mean_size": 8.1}, "PBEsol against r²SCAN+rVV10": {"on_each_member's_sign": {"agree": 2, "disagree": 0}, "on_each_pair's_order": {"agree": 1, "disagree": 0}, "mean_difference": 0.482, "mean_absolute_difference_as_percent_of_the_mean_size": 11.6, "mean_absolute_difference_in_changes_between_members_as_percent_of_their_mean_size": 2.5}, "LDA against r²SCAN+rVV10": {"on_each_member's_sign": {"agree": 2, "disagree": 0}, "on_each_pair's_order": {"agree": 1, "disagree": 0}, "mean_difference": 0.117, "mean_absolute_difference_as_percent_of_the_mean_size": 2.8, "mean_absolute_difference_in_changes_between_members_as_percent_of_their_mean_size": 24.9}, "one-shot HSE06 against r²SCAN+rVV10": {"on_each_member's_sign": {"agree": 2, "disagree": 0}, "on_each_pair's_order": {"agree": 1, "disagree": 0}, "mean_difference": 0.751, "mean_absolute_difference_as_percent_of_the_mean_size": 18.0, "mean_absolute_difference_in_changes_between_members_as_percent_of_their_mean_size": 6.3}}}, {"quantity": "the mean surface stress, in N/m", "methods_and_checks": ["Single points, in VASP unless another code is named, on r²SCAN+rVV10 structures that the learned potential PET-MAD searched, at 0 K with static nuclei. One-shot HSE06 is HSE06's energy and levels on r²SCAN+rVV10's orbitals, without self-consistency. It hasn't been checked against measurements. A search with twice the effort, from another seed, found a lower form, by over 0.02 J/m², in 3 of 34 films with an ending or moved ions that keep their phase. The largest gain was 0.09 J/m², or 8% of their mean surface energy. The records give the forms so found, but a film with no such start may have missed as much."], "members": [{"member": "HfO2", "note": "The bare film that its change counts from is only metastable, 0.42 J/m² over one that has left the phase, in r²SCAN+rVV10.", "r²SCAN+rVV10": 3.08}, {"member": "ZrO2", "r²SCAN+rVV10": 2.91}, {"member": "Hf0.5Zr0.5O2", "note": "The bare film that its change counts from is only metastable, 0.32 J/m² over one that has left the phase, in r²SCAN+rVV10.", "r²SCAN+rVV10": 3.2}]}, {"quantity": "the vacuum's level beside the polarisation's negative face, over that beside its positive one, in eV", "methods_and_checks": ["Single points, in VASP unless another code is named, on r²SCAN+rVV10 structures that the learned potential PET-MAD searched, at 0 K with static nuclei. One-shot HSE06 is HSE06's energy and levels on r²SCAN+rVV10's orbitals, without self-consistency. It hasn't been checked against measurements. A search with twice the effort, from another seed, found a lower form, by over 0.02 J/m², in 3 of 34 films with an ending or moved ions that keep their phase. The largest gain was 0.09 J/m², or 8% of their mean surface energy. The records give the forms so found, but a film with no such start may have missed as much. With hydrogen on the faces, the levels depend on which of several nearly tied arrangements is lowest. In 33 of our first 94 watered films with several forms, those within 0.1 eV of each other differed by over 0.5 eV in the vacuum's step, and by up to 1.9 eV, or 30% of an ionisation energy."], "members": [{"member": "HfO2", "note": "The bare film that its change counts from is only metastable, 0.42 J/m² over one that has left the phase, in r²SCAN+rVV10.", "r²SCAN+rVV10": -0.39, "r²SCAN": -0.4, "PBEsol": -0.34, "LDA": -0.29}, {"member": "ZrO2", "r²SCAN+rVV10": -0.21, "r²SCAN": -0.22, "PBEsol": -0.16, "LDA": -0.13}, {"member": "Hf0.5Zr0.5O2", "note": "The bare film that its change counts from is only metastable, 0.32 J/m² over one that has left the phase, in r²SCAN+rVV10.", "r²SCAN+rVV10": -0.42, "r²SCAN": -0.42, "PBEsol": -0.35, "LDA": -0.31}], "agreement": {"margin": 0.05, "all methods": {"on_each_member's_sign": {"agree": 3, "disagree": 0}, "on_each_pair's_order": {"agree": 2, "disagree": 0, "too_close_to_tell": 1}}, "r²SCAN against r²SCAN+rVV10": {"on_each_member's_sign": {"agree": 3, "disagree": 0}, "on_each_pair's_order": {"agree": 2, "disagree": 0, "too_close_to_tell": 1}, "mean_difference": -0.00667, "mean_absolute_difference_as_percent_of_the_mean_size": 2.0, "mean_absolute_difference_in_changes_between_members_as_percent_of_their_mean_size": 4.8}, "PBEsol against r²SCAN+rVV10": {"on_each_member's_sign": {"agree": 3, "disagree": 0}, "on_each_pair's_order": {"agree": 2, "disagree": 0, "too_close_to_tell": 1}, "mean_difference": 0.0567, "mean_absolute_difference_as_percent_of_the_mean_size": 16.7, "mean_absolute_difference_in_changes_between_members_as_percent_of_their_mean_size": 9.5}, "LDA against r²SCAN+rVV10": {"on_each_member's_sign": {"agree": 3, "disagree": 0}, "on_each_pair's_order": {"agree": 2, "disagree": 0, "too_close_to_tell": 1}, "mean_difference": 0.0967, "mean_absolute_difference_as_percent_of_the_mean_size": 28.4, "mean_absolute_difference_in_changes_between_members_as_percent_of_their_mean_size": 14.3}}}, {"quantity": "the polar shift in the film's middle, as a percentage of the crystal's", "methods_and_checks": ["Single points, in VASP unless another code is named, on r²SCAN+rVV10 structures that the learned potential PET-MAD searched, at 0 K with static nuclei. One-shot HSE06 is HSE06's energy and levels on r²SCAN+rVV10's orbitals, without self-consistency. It hasn't been checked against measurements. A search with twice the effort, from another seed, found a lower form, by over 0.02 J/m², in 3 of 34 films with an ending or moved ions that keep their phase. The largest gain was 0.09 J/m², or 8% of their mean surface energy. The records give the forms so found, but a film with no such start may have missed as much. With hydrogen on the faces, the levels depend on which of several nearly tied arrangements is lowest. In 33 of our first 94 watered films with several forms, those within 0.1 eV of each other differed by over 0.5 eV in the vacuum's step, and by up to 1.9 eV, or 30% of an ionisation energy."], "members": [{"member": "HfO2", "note": "The bare film that its change counts from is only metastable, 0.42 J/m² over one that has left the phase, in r²SCAN+rVV10.", "r²SCAN+rVV10": 106.0}, {"member": "ZrO2", "r²SCAN+rVV10": 106.0}, {"member": "Hf0.5Zr0.5O2", "note": "The bare film that its change counts from is only metastable, 0.32 J/m² over one that has left the phase, in r²SCAN+rVV10.", "r²SCAN+rVV10": 108.0}]}]}